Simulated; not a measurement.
{"formula": "Ti3O3N2", "space_group": "Cmcm", "property": "vacancy", "of": {"defect": "N vacancy", "charge": 0}, "method": {"name": "r²SCAN supercell, relaxed in a fixed cell", "program": "dft", "known_error": "In 25 pure metals the vacancy's energy was 0.3 eV from the measured one on average and up to 1.1 eV off, and five vacancies other than O's in compounds with a gap were 0.2 to 1.1 eV too low; no alloy or metallic compound was checked, and of magnetic compounds only two oxides, whose O vacancies were 0.3 and 0.9 eV too high."}, "notes": ["It is in a supercell of 96 atoms that repeats every 10.5 Å.", "This functional tends to spread electrons that may really be localised, with a distortion and a deep level, and no starting structure was made to localise a single one.", "Only the neutral defect was calculated, though in a crystal with a gap a charged one may cost less.", "The remaining notes are on the crystal's structure and ground state.", "The gap in r²SCAN is typically 20 to 30% too narrow, by our tests."], "caution": "Some of these results are doubtful; see the notes after them.", "values": {"formation_energy_with_its_atom_put_in_its_element_eV": 2.4, "the_same_with_no_atom_moved_eV": 3.24, "element_as": "N₂ molecules", "change_of_net_moment_muB": null}, "structure": {"cell": {"a": 3.814, "b": 9.749, "c": 9.833}, "sites": [["Ti", "4c", 0, 0.1992, 0.25], ["Ti", "8f", 0, 0.1433, 0.5528], ["O", "4c", 0, 0.7511, 0.25], ["O", "8f", 0, 0.0449, 0.118], ["N", "8f", 0, 0.3071, 0.0772]], "relaxed_in": "r²SCAN", "starting_structure": "a calculated one from the Materials Project"}, "ground_state": {"method": "r²SCAN", "program": "dft", "energy_above_hull_meV_per_atom": 14, "magnetic_order": "none"}, "notes_on_the_results": {"notes": ["Relaxing moves the nearest atoms: 4 Ti by 0.10 Å outwards on average.", "It has no moment in this cell, where both spins share an odd number of electrons equally, though a lone vacancy would have at least one unpaired. The crystal's gap in r²SCAN is 1.86 eV, and the vacancy leaves 2.0 electrons in it, about 1.2 eV above the valence band, and 1.0 electrons in the conduction band or near it. Electrons or holes crowd the band of so small a cell, and an estimate of that, 0.07 eV, has been taken off the energy. Even so, the vacancy's energy can lie 0.5 eV from a lone one's.", "A learned potential (PET-OMat) gave DFT its first guess, and found no other low minimum by pushing the atoms around this vacancy.", "The crystal lies above a mixture that has elemental N, so N's chemical potential in it may be above the element's, which would raise the energy by as much."]}, "run_times": {"this_property": ["The learned potential PET-OMat, relaxations of a supercell with a vacancy (95 atoms, 1 defect position): 54 s on 16 vCPUs (AMD EPYC).", "r²SCAN relaxation in a fixed cell, 2 runs (8 k-points, 5 steps): 36 s (95 atoms) and 45 s (96 atoms) on 16 vCPUs (AMD EPYC).", "r²SCAN single point, 4 runs (95 atoms): from 24 s (8 k-points) to 69 s (8 k-points, spin-polarised) on 16 vCPUs (AMD EPYC), summing to 3.4 min.", "r²SCAN single point, 2 runs (16 atoms): 10 s (48 k-points) and 17 s (108 k-points) on 4 vCPUs (AMD EPYC).", "Together these used 92 vCPU-minutes.", "Its runs, timed or not, include those on the perfect crystal, but not any shared ones behind its element's energy."]}}